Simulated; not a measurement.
{"formula": "BaAgRhF6", "space_group": "P312", "property": "Raman spectrum", "method": {"name": "harmonic modes at Γ, from force constants, Born charges and Raman tensors by perturbation theory in r²SCAN, with Placzek's formula for a powder's areas at 532 nm and 300 K, off resonance", "program": "The DFT code, with our own scripts for the modes, their symmetries and their areas", "known_error": "In our tests on 40 insulators, half of 110 measured Raman lines were met within 1.4%, and nine in ten within 7%; none of those crystals had an imaginary mode at Γ."}, "notes": ["Strongest means of largest area. Widths aren't calculated, and a narrow line may stand taller.", "Only a few kinds of bond are examined in naming a mode's motion, so it may also stretch others.", "Stability away from Γ wasn't calculated.", "The remaining notes are on the crystal's structure and ground state.", "r²SCAN puts Cu's and Ag's filled d levels too high, so such a compound's gap is typically 1 to 2 eV too narrow, and can close."], "caution": "Some of these results are doubtful; see the notes after them.", "values": {"lines_allowed_by_symmetry": 11, "strongest_line_cm-1": null, "strongest_line_percent_of_area": null, "strongest_line_efficiency_1e-9_per_cm_per_sr": null, "total_efficiency_1e-9_per_cm_per_sr": null, "lines": [{"frequency_cm-1": 71, "symmetry": "E", "area_percent_of_strongest": null, "kinetic_energy_and_motion": "F 82%; turns RhF₆ groups"}, {"frequency_cm-1": 97, "symmetry": "E", "area_percent_of_strongest": null, "kinetic_energy_and_motion": "Ba 53%, Ag 41%"}, {"frequency_cm-1": 152, "symmetry": "E", "area_percent_of_strongest": null, "kinetic_energy_and_motion": "F 52%, Rh 18%, Ag 17%"}, {"frequency_cm-1": 201, "symmetry": "E", "area_percent_of_strongest": null, "kinetic_energy_and_motion": "F 84%; bends RhF₆ groups"}, {"frequency_cm-1": 203, "symmetry": "A1", "area_percent_of_strongest": null, "kinetic_energy_and_motion": "F 100%; bends RhF₆ groups"}, {"frequency_cm-1": 230, "symmetry": "E", "area_percent_of_strongest": null, "kinetic_energy_and_motion": "F 98%; bends RhF₆ groups"}, {"frequency_cm-1": 282, "symmetry": "E", "area_percent_of_strongest": null, "kinetic_energy_and_motion": "F 88%; bends RhF₆ groups"}, {"frequency_cm-1": 304, "symmetry": "A1", "area_percent_of_strongest": null, "kinetic_energy_and_motion": "F 100%; bends RhF₆ groups"}, {"frequency_cm-1": 481, "symmetry": "E", "area_percent_of_strongest": null, "kinetic_energy_and_motion": "F 99%; stretches Rh–F antisymmetrically"}, {"frequency_cm-1": 487, "symmetry": "E", "area_percent_of_strongest": null, "kinetic_energy_and_motion": "F 66%, Rh 34%; stretches Rh–F antisymmetrically"}, {"frequency_cm-1": 527, "symmetry": "A1", "area_percent_of_strongest": null, "kinetic_energy_and_motion": "F 100%; stretches Rh–F symmetrically"}], "optical_modes_by_where_symmetry_allows_them": {"Raman": "3A1", "infrared": "5A2", "Raman and infrared": "8E"}, "mean_electronic_permittivity": 2.54}, "structure": {"cell": {"a": 5.883, "c": 5.257}, "sites": [["Ag", "1a", 0, 0, 0], ["Ba", "1d", "1/3", "2/3", 0.5], ["Rh", "1e", "2/3", "1/3", 0], ["F", "6l", 0.389, 0.0548, 0.7859]], "relaxed_in": "r²SCAN", "starting_structure": "a calculated one from the Alexandria database"}, "ground_state": {"method": "r²SCAN", "program": "dft", "energy_above_hull_meV_per_atom": 59, "magnetic_order": "none"}, "notes_on_the_results": {"notes": ["By the unsettled areas, the line of largest area, at 527 cm⁻¹ and of symmetry A1, has an efficiency of 73.5 × 10⁻⁹ per cm and steradian, and 28% of the area of all the transverse lines. Together, they have 259 × 10⁻⁹ per cm and steradian.", "The line at 282 cm⁻¹ is 72% as strong as the strongest, so the calculation's error could make them change places.", "No strongest line or area counts as a value, since the structure is unstable as calculated.", "In the vibration at 527 cm⁻¹, with the largest move of an atom taken as 0.1 Å, the first-order changes of length include +0.10 Å for Rh–F (1.99 Å long) and −0.08 Å for Ba–F (2.61 Å long).", "With a least direct gap of only 2.62 eV in r²SCAN, the Raman strengths are rough, and in our test a gap of 1.2 eV gave ZnO the wrong strongest line. They grow fast as a gap narrows, so any error in the gap shows in them, and a laser of 2.33 eV that is near the real gap, or above it, gives other strengths, by resonance.", "An imaginary frequency means that in r²SCAN the crystal would distort along that vibration. Moving the atoms along the vibration at 44i cm⁻¹ would lower the space group to P3.", "Polar modes are given at their transverse frequencies, with only the Raman area that is scattered within about 15 cm⁻¹ of those. Their longitudinal and oblique waves scatter at other frequencies, up to 549 cm⁻¹, and are left out of the lines, the total and the shares.", "An imaginary mode, A2 at 44i cm⁻¹, isn't Raman-active, and so isn't among the lines."]}, "run_times": {"this_property": ["r²SCAN DFPT Γ-point phonons, permittivity and Born charges with their ground state (9 atoms, 5×5×5 k-mesh, further k-points of its own for the field's response): 26 s on 16 vCPUs (AMD EPYC).", "r²SCAN DFPT Raman tensors and χ⁽²⁾ with their ground state (9 atoms, 80 k-points, further k-points of its own for the field's response): 14 s on 16 vCPUs (AMD EPYC).", "Together these used 11 vCPU-minutes."]}}